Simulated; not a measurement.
{"formula": "MgNiCo5O12", "space_group": "P1", "property": "band gap", "method": {"name": "HSE06, without phonons or spin–orbit coupling", "program": "dft", "known_error": "In our tests on 44 magnetic insulators of 3d metals, HSE06 missed the measured gap, mostly an edge of absorption, by 0.7 eV on average, and was usually too wide."}, "notes": ["If this gap lies between the filled and the empty d levels of Ni, HSE06 may overstate it, since in pyrite it sets such levels over 1 eV farther apart than GW does (Zhang and Jiang, 2021, Front. Chem. 9, 747972).", "Excitations within a partly filled d shell can absorb light far below this gap.", "The remaining notes are on the crystal's structure and ground state.", "r²SCAN+U+rVV10 can choose the wrong magnetic order, or give one to a crystal that really has none."], "caution": "The crystal's structure or ground state is in some doubt; see the notes after the results.", "structure": {"cell": {"a": 4.825, "b": 4.826, "c": 9.331, "alpha": 85.14, "beta": 80.11, "gamma": 60}, "sites": [["Mg", "1a", 0.0889, -0.1592, 0.0021], ["Ni", "1a", 0.1809, 0.8394, 0.7259], ["Co", "1a", 0.0018, 0.1722, 0.2628], ["Co", "1a", 0.3357, 0.5032, 0.2659], ["Co", "1a", 0.5101, 0.1728, 0.7386], ["Co", "1a", 0.6658, 0.8381, 0.2659], ["Co", "1a", 0.844, 0.5061, 0.7367], ["O", "1a", 0.0385, 0.5167, 0.1531], ["O", "1a", -0.0322, 0.8362, 0.3649], ["O", "1a", 0.1394, 0.1588, 0.8436], ["O", "1a", 0.2085, 0.4998, 0.6334], ["O", "1a", 0.3656, 0.8333, 0.1539], ["O", "1a", 0.305, 0.1706, 0.3638], ["O", "1a", 0.4608, 0.5231, 0.8434], ["O", "1a", 0.5546, 0.8357, 0.6334], ["O", "1a", 0.6312, 0.5076, 0.3638], ["O", "1a", 0.7107, 0.1606, 0.1539], ["O", "1a", 0.8726, 0.1817, 0.6331], ["O", "1a", 0.8252, 0.8373, 0.8434]], "relaxed_in": "r²SCAN+U+rVV10 (U = 2.4 eV on Ni and 2.3 eV on Co)", "starting_structure": "a calculated one from the Materials Project"}, "values": {"band_gap_eV": 2.51, "gap_type": null, "least_direct_gap_eV": null, "sizes_of_the_largest_moments_within_atomic_spheres_μB": {"Co": 1.02}}, "ground_state": {"method": "r²SCAN+U+rVV10", "program": "dft", "energy_above_hull_meV_per_atom": 136, "band_gap_eV": 1.47, "magnetic_order": "antiferromagnetic"}, "notes_on_the_results": {"notes": ["Whether the gap is direct is left open, since the calculated cell, of 38 atoms, is nearly 6 copies of a smaller one, whose bands it folds together.", "The remaining notes are on the crystal's structure and ground state.", "The crystal's relaxation moved far from the starting structure.", "The crystal's structure is within 0.1 Å of space group Cm."]}, "run_times": {"this_property": ["HSE06 single point with band energies (38 atoms, 20 k-points, bands at 8 k-points, spin-polarised): 8.4 min on 16 vCPUs (Intel Xeon)."]}}